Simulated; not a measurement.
{"formula": "RuPd2Pt9", "space_group": "P4/mmm", "property": "Bader charges", "method": {"name": "r²SCAN, with Bader's analysis of the density", "program": "our DFT code", "known_error": "In our tests on over 100 crystals, our DFT code's and VASP's mean charges of an element differed by 0.01 e in the median, and by about 0.3 e at most, in perchlorates, where our DFT code's match a calculation with all the electrons."}, "notes": ["Sites are numbered by element in the order of the structure's list, and are given only where an element's atoms differ by 0.05 e or more.", "A Bader charge is not an oxidation state: in a salt it's usually smaller, and in an alloy it also counts how the atoms share the space.", "Our own script averages the atoms' charges, and gives any maximum of the density on a bond between two like atoms of a non-metal or metalloid to those atoms.", "Electrons between the atoms, as in an electride, count as an atom's unless the density has a maximum there.", "The values leave out spin–orbit coupling.", "The remaining notes are on the crystal's structure and ground state.", "The magnetic orders were compared without spin–orbit coupling, which is strong on Ru, and can change which is lowest.", "r²SCAN can give a metal moments that are too large, or that the real one lacks, and can choose the wrong order."], "values": {"mean_charges_e": {"Ru": 0.61, "Pd": 0.17, "Pt": -0.1}, "charges_of_unlike_sites_e": {"Pt1": -0.16, "Pt2": -0.07, "Pt3": -0.08, "Pt4": -0.12}, "mean_basin_volumes_Å3": {"Ru": 13.0, "Pd": 13.6, "Pt": 15.7}}, "structure": {"cell": {"a": 3.923, "c": 11.784}, "sites": [["Ru", "1a", 0, 0, 0], ["Pd", "2g", 0, 0, 0.3313], ["Pt", "1c", 0.5, 0.5, 0], ["Pt", "2e", 0, 0.5, 0.5], ["Pt", "2h", 0.5, 0.5, 0.333], ["Pt", "4i", 0, 0.5, 0.1636]], "relaxed_in": "r²SCAN", "starting_structure": "a calculated one from the Alexandria database"}, "ground_state": {"method": "r²SCAN", "program": "our DFT code", "energy_above_hull_meV_per_atom": 9, "magnetic_order": "antiferromagnetic"}, "run_times": {"this_property": ["Our DFT code, r²SCAN single point with Bader charges (24 atoms, 270 k-points, spin-polarised): 76 s on 16 vCPUs (AMD EPYC)."]}}